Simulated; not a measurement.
{"material": "amorphous SiO₂/largely crystalline HfO₂ with an oxide layer of 50% Gd and 50% Ge", "family": "dipole layers between amorphous silica and largely crystalline hafnia", "design": {"dopant": "Ge", "codopant": "Gd", "share": 50}, "added_cations_1e14_per_cm2": {"Gd": 3.63, "Ge": 3.63}, "method": "Learned potentials made this structure. NEP89 quenched the two films, and PET-MAD relaxed them, and then, with every mass set to 25 u, melted the middle of the stack at 5000 K, held it at 3200 K for 4.5 ps, cooled it to 1400 K in 9 ps and then to 100 K, and relaxed it. r²SCAN in VASP at 420 eV (PAW, Γ point, dipole correction) then relaxed it for up to 12 steps, towards 0.12 eV/Å. Atoms tagged 0 stayed where the potentials put them, and those tagged 2 moved as one body. A threshold shift is the vacuum step of a blank, which is the same stack with a layer of HfO₂, less this stack's. The learned potential is poor for open 4f shells, so it melted Y in place of Gd, and only the DFT relaxation tells the two apart. There Gd is trivalent, with its 4f electrons held in the core, so their levels are left out of the gap. Our DFT code has no PAW file of Eu, Gd or Yb with 4f in the core, so VASP calculated these cells. The undoped ones are our DFT code's.", "check_against_measurements": "This method missed its check: for six elements, differences between mean shifts were 0.32 V off, where 0.25 was allowed and predicting no change gives 0.44. That supports a large change's direction, and not its size. The other quantities are unchecked. Measured with Gd alone, in other stacks: about −0.35 V from a cap of unknown dose, though +0.11 V without the gate's silicon overlayer (Caraveo-Frescas et al., Applied Physics Letters, 2012). No measured shift was compared for Ge.", "limits": "There is no silicon channel, gate metal or fixed charge, and the layer was put at the interface by hand. The potentials have no explicit long-range electrostatics. PET-MAD's energies favour large dipoles more than r²SCAN's do, so it probably exaggerates differences between layers. The slab's free faces can set its gap. The melt's height is fixed by an assumed volume for each oxide, which the added thickness mostly repeats.", "note": "This is one small glass. Its step scatters from glass to glass by 0.6 to 1.2 V, depending on the layer, so only the mean of many is a prediction. A state's shares are of its weight inside VASP's PAW spheres, and another division would give other shares.", "zero_of_the_shifts": "The blank only adds HfO₂ to HfO₂, which should shift nothing, yet its vacuum step lies 0.26 ± 0.05 V from that of the stack with no layer, for an unknown cause. So the zero of these shifts is unsure by about that much, and those from the blank were mostly more negative than the measured ones.", "threshold_shift_of_all_cells_V": {"mean": -0.28, "standard_error": 0.069, "cells": 125, "mean_from_the_stack_with_no_layer": -0.024}, "r2SCAN": {"vacuum_step_hafnia_less_silica_eV": -1.504, "slab_gap_eV": 3.883, "highest_filled_state_shares": {"O": 0.92, "Si": 0.0, "Hf": 0.06, "Gd": 0.02, "Ge": 0.0}, "lowest_empty_state_shares": {"O": 0.45, "Si": 0.02, "Hf": 0.11, "Gd": 0.08, "Ge": 0.33}, "threshold_shift_V": -0.186, "largest_force_left_eV_per_angstrom": 0.097, "dopants": {"Gd": {"effective_coordination_number": 5.87, "oxygen_bond_angstrom": 2.32, "share_of_its_oxygens_on_Si": 0.23, "share_of_its_oxygens_on_Hf": 0.68}, "Ge": {"effective_coordination_number": 4.13, "oxygen_bond_angstrom": 1.778, "share_of_its_oxygens_on_Si": 0.33, "share_of_its_oxygens_on_Hf": 0.4}}, "Si_O_Si_bridges": 41, "oxygens_on_one_Si": 14, "O_O_bonds": 0}, "structure_from_the_learned_potentials": {"cell_angstrom": [10.5, 10.5, 29.0], "elements": "O O O O O O O O O Si O O Si Si O Si Si Si O O O O O O O Si O O O O O Si O O O O O O O O O O Si Si Si O Si O O O Si O O O Si Si O O Si Si Si O Si O Si Si O O Si O Si Si O Hf O O O O O O O Hf Hf O O O Hf Hf O Hf O O O Hf Hf O Hf O O O Hf O O O O O O Hf O O O O Hf O O Hf O Hf Hf O O O O Hf O Hf O O O O O Hf O Hf Hf O Hf Hf O Hf O Hf O O O O Gd O O Ge O Ge O O O O Gd O O O Ge Ge Gd O Gd O", "tags": "1001000100101011101011011101100011011110001100100000001011101111101100002221211212211121211222111111121212112122211111221221121112222212212221221111111111111111111111", "positions_angstrom": [[1.986, 2.017, 10.386], [7.977, 2.748, 6.85], [0.426, 9.484, 7.433], [2.974, 8.889, 13.067], [2.584, 2.646, 5.723], [4.185, 0.449, 6.184], [9.515, 9.741, 5.246], [1.523, 5.479, 9.788], [2.039, 4.202, 7.749], [7.746, 1.691, 8.046], [0.67, 10.452, 11.649], [6.371, 1.012, 7.589], [3.104, 1.766, 9.186], [0.568, 9.525, 5.806], [0.101, 6.373, 16.098], [5.068, 4.37, 9.294], [1.709, 5.919, 11.318], [9.56, 9.828, 8.22], [6.481, 10.266, 10.228], [1.297, 8.131, 5.309], [8.564, 6.182, 10.18], [6.433, 1.676, 12.181], [8.597, 4.931, 5.609], [9.331, 3.699, 14.02], [7.534, 2.048, 9.648], [1.471, 1.382, 11.8], [0.085, 3.268, 6.221], [8.422, 6.111, 12.901], [5.17, 4.384, 10.891], [8.351, 9.051, 7.465], [9.152, 0.88, 8.05], [5.559, 10.349, 6.842], [1.942, 10.172, 15.17], [0.204, 6.007, 11.892], [2.138, 6.81, 7.484], [3.99, 0.531, 9.708], [9.78, 9.339, 9.703], [8.615, 0.378, 11.526], [2.831, 1.172, 12.709], [9.245, 4.48, 8.193], [2.243, 1.184, 7.875], [7.773, 6.522, 7.56], [9.254, 6.669, 11.603], [3.684, 8.033, 11.862], [9.147, 3.828, 6.684], [1.614, 5.299, 5.426], [7.214, 1.047, 10.947], [8.038, 7.598, 5.223], [1.598, 0.23, 5.473], [6.657, 4.666, 8.82], [1.607, 3.85, 6.231], [4.051, 5.562, 8.743], [10.165, 6.702, 6.589], [6.602, 9.758, 5.702], [0.192, 2.785, 14.244], [1.216, 6.734, 6.149], [0.533, 2.341, 12.711], [2.679, 5.0, 12.188], [5.052, 9.827, 9.633], [2.69, 1.112, 6.306], [8.136, 4.811, 13.818], [2.365, 7.392, 11.198], [9.733, 9.757, 11.249], [4.484, 8.724, 10.662], [4.415, 6.802, 16.287], [8.066, 5.465, 8.74], [4.219, 2.974, 8.918], [10.281, 1.517, 15.247], [8.619, 6.443, 6.187], [5.19, 9.317, 8.074], [2.451, 5.576, 8.497], [8.099, 9.102, 5.853], [5.498, 3.951, 21.96], [4.029, 7.451, 23.347], [2.733, 2.204, 23.722], [8.07, 5.365, 15.411], [5.175, 9.201, 23.772], [6.889, 5.73, 20.115], [4.828, 0.094, 14.22], [8.028, 3.952, 21.77], [7.046, 4.1, 18.041], [6.615, 5.701, 22.25], [1.364, 2.204, 22.247], [9.692, 0.289, 17.857], [9.446, 5.581, 19.664], [4.13, 5.735, 19.851], [1.366, 9.203, 22.245], [3.133, 3.838, 15.978], [10.427, 2.201, 23.774], [5.645, 5.643, 18.479], [6.827, 9.001, 20.203], [2.734, 9.206, 23.72], [2.732, 5.707, 23.721], [4.029, 0.451, 23.35], [0.347, 5.632, 18.055], [4.287, 2.241, 16.048], [2.681, 0.559, 19.605], [7.039, 8.912, 15.398], [1.829, 4.208, 17.808], [1.666, 7.539, 17.959], [5.745, 9.149, 18.541], [2.779, 7.453, 21.762], [9.512, 4.07, 17.496], [5.174, 5.7, 23.772], [1.666, 0.148, 17.786], [7.983, 5.704, 23.726], [3.079, 5.996, 15.876], [2.928, 3.914, 19.508], [0.248, 3.954, 21.96], [9.482, 2.257, 19.752], [0.25, 7.453, 21.959], [10.427, 9.203, 23.772], [9.28, 7.452, 23.352], [6.927, 2.272, 20.09], [1.706, 2.256, 20.137], [8.371, 3.82, 19.721], [1.558, 9.158, 20.088], [0.224, 9.114, 18.514], [4.028, 3.95, 23.35], [8.029, 0.453, 21.768], [4.035, 9.308, 19.574], [7.985, 2.205, 23.727], [8.03, 7.452, 21.768], [4.644, 5.044, 12.619], [9.332, 9.234, 19.942], [6.616, 2.203, 22.252], [9.552, 7.476, 18.124], [4.966, 10.218, 16.963], [1.608, 5.732, 19.952], [2.778, 0.453, 21.764], [5.501, 0.453, 21.96], [9.281, 0.451, 23.351], [0.25, 0.453, 21.956], [1.364, 5.704, 22.246], [2.943, 7.418, 19.607], [5.175, 2.202, 23.777], [6.617, 9.202, 22.25], [8.393, 0.618, 19.657], [5.503, 7.452, 21.959], [9.279, 3.952, 23.354], [7.984, 9.205, 23.725], [8.266, 7.378, 19.735], [2.776, 3.953, 21.766], [10.426, 5.703, 23.775], [4.382, 7.36, 17.887], [6.682, 4.278, 13.412], [1.631, 7.768, 15.627], [6.983, 7.471, 18.095], [10.43, 9.101, 16.203], [5.436, 9.485, 15.464], [4.203, 3.942, 14.209], [0.423, 0.354, 16.394], [4.37, 4.123, 17.934], [1.44, 3.465, 14.995], [4.021, 1.93, 19.227], [4.266, 8.129, 15.368], [5.638, 2.075, 17.773], [5.703, 5.898, 16.346], [7.198, 2.607, 15.89], [9.414, 8.283, 11.912], [3.07, 10.421, 13.874], [8.068, 3.956, 16.541], [5.754, 2.336, 14.157], [6.933, 0.302, 18.332], [8.553, 7.546, 16.162], [4.684, 7.0, 12.602]]}, "structure_after_r2SCAN": {"cell_angstrom": [10.5, 10.5, 29.0], "elements": "O O O O O O O O O Si O O Si Si O Si Si Si O O O O O O O Si O O O O O Si O O O O O O O O O O Si Si Si O Si O O O Si O O O Si Si O O Si Si Si O Si O Si Si O O Si O Si Si O Hf O O O O O O O Hf Hf O O O Hf Hf O Hf O O O Hf Hf O Hf O O O Hf O O O O O O Hf O O O O Hf O O Hf O Hf Hf O O O O Hf O Hf O O O O O Hf O Hf Hf O Hf Hf O Hf O Hf O O O O Gd O O Ge O Ge O O O O Gd O O O Ge Ge Gd O Gd O", "tags": "1001000100101011101011011101100011011110001100100000001011101111101100002221211212211121211222111111121212112122211111221221121112222212212221221111111111111111111111", "positions_angstrom": [[1.984, 2.072, 10.317], [7.977, 2.748, 6.85], [0.426, 9.484, 7.433], [2.831, 8.929, 12.982], [2.584, 2.646, 5.723], [4.185, 0.449, 6.184], [9.515, 9.741, 5.246], [1.502, 5.455, 9.77], [2.039, 4.202, 7.749], [7.746, 1.691, 8.046], [0.68, 10.486, 11.59], [6.371, 1.012, 7.589], [3.12, 1.793, 9.154], [0.568, 9.525, 5.806], [0.022, 6.353, 15.913], [5.069, 4.371, 9.277], [1.668, 5.944, 11.282], [9.56, 9.828, 8.22], [6.505, 10.255, 10.194], [1.297, 8.131, 5.309], [8.547, 6.212, 10.161], [6.419, 1.682, 12.103], [8.597, 4.931, 5.609], [9.227, 3.715, 13.869], [7.539, 2.068, 9.632], [1.431, 1.447, 11.709], [0.085, 3.268, 6.221], [8.377, 6.182, 12.863], [5.111, 4.384, 10.875], [8.351, 9.051, 7.465], [9.152, 0.88, 8.05], [5.559, 10.349, 6.842], [1.835, 10.234, 15.055], [0.167, 6.05, 11.857], [2.138, 6.81, 7.484], [4.025, 0.58, 9.69], [9.778, 9.325, 9.696], [8.627, 0.407, 11.492], [2.771, 1.271, 12.652], [9.245, 4.48, 8.193], [2.243, 1.184, 7.875], [7.773, 6.522, 7.56], [9.226, 6.722, 11.572], [3.613, 8.075, 11.815], [9.147, 3.828, 6.684], [1.614, 5.299, 5.426], [7.226, 1.045, 10.903], [8.038, 7.598, 5.223], [1.598, 0.23, 5.473], [6.657, 4.666, 8.82], [1.607, 3.85, 6.231], [4.051, 5.562, 8.743], [10.165, 6.702, 6.589], [6.602, 9.758, 5.702], [0.084, 2.801, 14.092], [1.216, 6.734, 6.149], [0.439, 2.4, 12.553], [2.636, 5.067, 12.191], [5.055, 9.849, 9.621], [2.69, 1.112, 6.306], [8.05, 4.838, 13.698], [2.326, 7.412, 11.111], [9.74, 9.785, 11.228], [4.444, 8.784, 10.657], [4.304, 6.791, 16.114], [8.066, 5.465, 8.74], [4.235, 2.985, 8.865], [10.158, 1.518, 15.06], [8.619, 6.443, 6.187], [5.19, 9.317, 8.074], [2.451, 5.576, 8.497], [8.099, 9.102, 5.853], [5.401, 3.946, 21.727], [3.932, 7.446, 23.115], [2.636, 2.199, 23.49], [7.972, 5.347, 15.292], [5.078, 9.196, 23.54], [6.783, 5.732, 19.896], [4.746, 0.081, 14.032], [7.931, 3.948, 21.537], [6.951, 4.102, 17.852], [6.518, 5.696, 22.018], [1.267, 2.199, 22.015], [9.592, 0.296, 17.666], [9.336, 5.587, 19.459], [4.021, 5.727, 19.638], [1.268, 9.198, 22.012], [3.017, 3.824, 15.833], [10.329, 2.196, 23.541], [5.535, 5.617, 18.277], [6.705, 8.954, 19.994], [2.637, 9.201, 23.487], [2.635, 5.702, 23.489], [3.931, 0.446, 23.117], [0.256, 5.644, 17.862], [4.102, 2.192, 15.877], [2.584, 0.55, 19.403], [6.958, 8.909, 15.112], [1.734, 4.216, 17.633], [1.57, 7.553, 17.763], [5.645, 9.123, 18.344], [2.681, 7.448, 21.53], [9.435, 4.072, 17.334], [5.076, 5.695, 23.54], [1.554, 0.155, 17.624], [7.886, 5.699, 23.494], [2.964, 5.981, 15.742], [2.827, 3.892, 19.307], [0.151, 3.949, 21.728], [9.387, 2.264, 19.54], [0.152, 7.448, 21.727], [10.33, 9.198, 23.54], [9.182, 7.448, 23.12], [6.844, 2.271, 19.863], [1.604, 2.249, 19.925], [8.284, 3.827, 19.513], [1.452, 9.155, 19.882], [0.128, 9.109, 18.317], [3.93, 3.945, 23.118], [7.932, 0.448, 21.536], [3.922, 9.312, 19.346], [7.888, 2.2, 23.495], [7.933, 7.447, 21.536], [4.602, 5.11, 12.577], [9.219, 9.231, 19.721], [6.519, 2.198, 22.02], [9.475, 7.468, 17.937], [4.911, 10.204, 16.759], [1.499, 5.748, 19.746], [2.681, 0.448, 21.531], [5.403, 0.448, 21.728], [9.184, 0.446, 23.119], [0.153, 0.448, 21.724], [1.266, 5.699, 22.014], [2.838, 7.413, 19.392], [5.078, 2.197, 23.545], [6.519, 9.197, 22.017], [8.318, 0.622, 19.447], [5.405, 7.447, 21.727], [9.181, 3.947, 23.122], [7.887, 9.2, 23.493], [8.162, 7.376, 19.512], [2.679, 3.948, 21.534], [10.328, 5.698, 23.542], [4.288, 7.345, 17.712], [6.595, 4.339, 13.27], [1.547, 7.774, 15.38], [6.896, 7.479, 17.866], [10.326, 9.107, 16.014], [5.357, 9.457, 15.254], [4.149, 4.008, 14.142], [0.313, 0.367, 16.223], [4.275, 4.101, 17.743], [1.335, 3.467, 14.847], [3.904, 1.941, 19.056], [4.152, 8.126, 15.209], [5.545, 2.029, 17.595], [5.597, 5.89, 16.16], [7.126, 2.572, 15.726], [9.404, 8.328, 11.912], [2.976, 10.476, 13.775], [7.993, 3.922, 16.381], [5.652, 2.337, 14.023], [6.846, 0.253, 18.167], [8.468, 7.549, 15.941], [4.616, 7.059, 12.573]]}, "run_times": ["melt and quench of 2 cells with the learned potential PET-MAD, 64 runs (166 atoms): 2,104 to 4,694 s each on 4 vCPUs (AMD EPYC, Intel Xeon).", "r²SCAN relaxation in VASP, 128 runs (166 atoms): 551 to 18,823 s each on 16 vCPUs (AMD EPYC, Intel Xeon).", "HSE06 single point in VASP, 4 runs (166 atoms): 1,430 to 2,333 s each on 16 vCPUs (AMD EPYC, Intel Xeon)."]}